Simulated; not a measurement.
{"formula": "InSn3Cl7", "space_group": "C2/m", "property": "band gap", "method": {"name": "HSE06, without phonons or spin–orbit coupling, but for the values that name the coupling", "program": "dft", "known_error": "In our tests on 31 oxides and halides of Zn, Cd, Ga, In, Ge, Sn or Sb, HSE06's gap was nearly always narrower than the measured one, by 0.55 eV on average."}, "notes": ["HSE06's band edges were sought on its k-mesh, at points where the ground state's bands lie at or near their edges, and where its own levels pointed to a narrower gap. So a place that symmetry doesn't fix is usually taken from those bands, and is only rough.", "The change that spin–orbit coupling makes to the gap is from HSE06 made self-consistent with it.", "Coordinates of k are in the reciprocal axes of the conventional cell."], "values": {"band_gap_eV": 3.15, "gap_type": "indirect", "valence_top_at": "near k = (0, 0.88, 0)", "conduction_bottom_at": "near k = (0.01, 0.5, 0.48)", "least_direct_gap_eV": 3.44, "least_direct_gap_at": "Γ", "band_gap_with_spin_orbit_eV": 3.1, "least_direct_gap_with_spin_orbit_eV": 3.41}, "structure": {"cell": {"a": 8.856, "b": 10.478, "c": 6.897, "beta": 107.22}, "sites": [["In", "2a", 0, 0, 0], ["Sn", "2b", 0, 0.5, 0], ["Sn", "4h", 0, 0.268, 0.5], ["Cl", "2c", 0, 0, 0.5], ["Cl", "4i", 0.3416, 0, 0.2962], ["Cl", "8j", 0.1792, 0.2939, 0.2187]], "relaxed_in": "r²SCAN+rVV10", "starting_structure": "a calculated one from the Alexandria database"}, "ground_state": {"method": "r²SCAN+rVV10", "program": "dft", "energy_above_hull_meV_per_atom": 92, "band_gap_eV": 2.61, "band_gap_with_spin_orbit_eV": 2.56, "magnetic_order": "none"}, "run_times": {"this_property": ["HSE06 single point with band energies, 2 runs (11 atoms): 12 s (12 k-points, bands at 2 k-points) and 21 s (45 k-points, bands at 11 k-points) on 16 vCPUs (Intel Xeon).", "HSE06+SOC single point with band energies (11 atoms, 12 k-points, bands at 2 k-points): 90 s on 16 vCPUs (Intel Xeon).", "Together these used 33 vCPU-minutes."]}}